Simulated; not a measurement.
{"formula": "K2MnHf2Se6", "space_group": "C2/m", "property": "refractive index and optical absorption", "method": {"name": "r²SCAN+rVV10 by independent particles, moved to HSE06's gap, without excitons, local fields, phonons or spin–orbit coupling", "program": "dft", "known_error": "We have no test on magnets, and in our tests on 54 other crystals with direct gaps over 1.2 eV, it missed the refractive index measured below the gap by 3% on average."}, "notes": ["In a magnet one shift for all transitions is crude, and those within an ion's own shell, which colour many such crystals, are missing.", "The onsets share the error of HSE06's gap. In our tests on eight chalcogenides of divalent manganese, HSE06 missed the measured gap by 0.3 eV on average, and was about 1 eV too narrow in the one oxide.", "The remaining notes are on the crystal's structure and ground state.", "Without a U, the gap in r²SCAN+rVV10 of a compound with moments on an open d shell can be several times too narrow.", "r²SCAN+rVV10 can choose the wrong magnetic order, or give one to a crystal that really has none."], "caution": "Some of these results are doubtful; see the notes after them.", "values": {"refractive_index_at_long_wavelengths": 2.52, "electronic_permittivity": 6.35, "refractive_index_at_589_nm": 2.87, "refractive_index_at_589_nm_by_polarisation": {"perpendicular to the ab plane": 2.46, "along a": 3.03, "along b": 3.08}, "birefringence_at_long_wavelengths": 0.316, "birefringence_at_589_nm": 0.621, "abbe_number": null, "onset_of_direct_absorption_at_1_per_μm_eV": 2.24, "onset_above_band_gap_eV": 0.2, "onset_of_direct_absorption_at_10_per_μm_eV": 2.59, "direct_absorption_at_589_nm_per_μm": 0.053, "efficiency_of_an_ideal_solar_cell_0.5_μm_thick_by_direct_absorption_percent": 16.5}, "structure": {"cell": {"a": 6.69, "b": 11.592, "c": 8.006, "beta": 105.79}, "sites": [["K", "4g", 0, 0.1639, 0], ["Mn", "2c", 0, 0, 0.5], ["Hf", "4h", 0, 0.3329, 0.5], ["Se", "4i", 0.2785, 0, 0.3037], ["Se", "8j", 0.2342, 0.1689, 0.6958]], "relaxed_in": "r²SCAN+rVV10", "starting_structure": "a calculated one from the Alexandria database"}, "ground_state": {"method": "r²SCAN+rVV10", "program": "dft", "energy_above_hull_meV_per_atom": 0, "magnetic_order": "antiferromagnetic"}, "notes_on_the_results": {"notes": ["Every transition is moved up by 0.69 eV, which makes the least direct gap 2.07 eV, as in HSE06. The band gap in HSE06 is 2.04 eV, and without phonons nothing is absorbed between the two.", "The transition across r²SCAN+rVV10's least direct gap is forbidden or nearly so: its Kane energy 2|p|²/m is under 0.01 eV. The first transition at that point whose mean Kane energy is 1 eV or more lies 0.88 eV higher.", "Some polarisation reaches 1 per μm at 2.20 eV, and at 2.61 eV all of them do, a spread of 0.41 eV. The first polarisation lies at 37° from b and the last perpendicular to the ab plane, 87° apart.", "Up to 9 eV, the mean ε₂, smoothed by 0.1 eV, has peaks of 3.5 at 2.7 eV, 9.1 at 3.7 eV and 7.0 at 6.5 eV.", "Light of 589 nm lies above the direct gap, so the index there is the real part of a complex one, which we haven't tested and which can change fast with the wavelength. The mean index rises by 0.4175 from 656 to 486 nm, for an Abbe number of 4.5, which doesn't count, since the crystal absorbs at or near those wavelengths.", "Sunlight (AM1.5G) offers 13.6 mA/cm² above the band gap of 2.04 eV, of which a film 500 nm thick on a mirror, with no reflection at its front, absorbs 10.3. With only the radiative loss of a perfect absorber with that gap, a film's efficiency would be 16.5%."]}, "run_times": {"this_property": ["HSE06 single point with band energies (22 atoms, 18 k-points, bands at 6 k-points, spin-polarised): 1.8 min on 32 vCPUs (Intel Xeon).", "r²SCAN+rVV10 single point with independent-particle optics (22 atoms, 90 k-points, 318 bands, k·p interpolation between the k-points, spin-polarised): 7.9 min on 16 vCPUs (Intel Xeon).", "r²SCAN+rVV10 single point with independent-particle optics (22 atoms, 90 k-points, 1 k-point for the optics, 64 empty bands, spin-polarised): 3.5 min on 16 vCPUs (Intel Xeon).", "Together these used 4.0 vCPU-hours."]}}